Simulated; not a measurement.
{"formula": "Cu3Ga", "space_group": "P6_3/mmc", "property": "plasma frequency and Fermi velocity", "method": {"name": "r²SCAN", "program": "The DFT code and BoltzTraP2 26.3.1", "known_error": "In our tests on 28 metals, its plasma frequencies missed the measured ones by 13% in the median and were mostly too high, most of all in the magnets Fe and FeSn, at 1.7 and 2.6 times the measured."}, "notes": ["BoltzTraP2 interpolated the bands from 444 irreducible k-points. The sums over the Fermi surface are at 300 K, without spin–orbit coupling. The plasma frequency is Drude's, unscreened. All electrons are taken to have one mean free path λ, which isn't calculated. Correlations that make electrons heavier are left out."], "structure": {"cell": {"a": 5.168, "c": 4.198}, "sites": [["Cu", "6h", 0.8347, 0.6694, 0.25], ["Ga", "2c", "1/3", "2/3", 0.25]], "relaxed_in": "r²SCAN", "starting_structure": "a calculated one from the Materials Project"}, "values": {"plasma_frequency_eV": 8.08, "rms_fermi_velocity_1e5_m_per_s": 10.1, "resistivity_times_mean_free_path_1e-16_ohm_m2": 8.06, "lowest_plasma_frequency_eV": 7.6, "highest_plasma_frequency_eV": 8.97, "resistivity_times_mean_free_path_along_best_axis_1e-16_ohm_m2": 6.69, "resistivity_times_mean_free_path_along_worst_axis_1e-16_ohm_m2": 8.98}, "ground_state": {"method": "r²SCAN", "program": "dft", "energy_above_hull_meV_per_atom": 0, "magnetic_order": "none"}, "notes_on_the_results": {"notes": ["The plasma frequency is 7.60 eV in the ab plane and 8.97 along c, with a root mean square of 8.08. On their own k-mesh, these sums have 0.30 states per eV and atom at the Fermi level.", "The resistivity times λ is 8.98 × 10⁻¹⁶ Ω m² in the ab plane and 6.69 along c, with a harmonic mean of 8.06."]}, "run_times": {"this_property": ["r²SCAN single point with band energies, 2 runs (8 atoms, 640 k-points): 12 s (bands at 72 k-points) and 17 s (bands at 189 k-points) on 4 vCPUs (AMD EPYC).", "r²SCAN single point with band energies, 3 runs (8 atoms, 640 k-points): from 9 s (bands at 444 k-points) to 11 s (bands at 320 k-points) on 16 vCPUs (AMD EPYC), summing to 30 s.", "BoltzTraP2, band interpolation and Boltzmann transport, 3 runs (8 atoms, 5 bands): from 14 s (444 irreducible k-points) to 15 s (189 irreducible k-points) on 4 vCPUs (AMD EPYC), summing to 44 s.", "Together these used 13 vCPU-minutes."]}}